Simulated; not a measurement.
{"series": "C (off-centre in a vacancy of Ni) paired with another guest in NiSi", "what_changes": "the other guest", "about": "These values are gathered from the members' own records, and the series may have further members that aren't given here. A pair of members is compared in the methods that have both. The methods disagree on it if two put it in opposite orders, each by more than any stated margin, and it's otherwise too close to tell if one is within that margin. Signs are counted likewise. A percentage is null where the mean size is within the margin. Agreement between methods doesn't show that they're right.", "quantities": [{"quantity": "the greatest binding energy among the forms calculated, positive where the two attract, in eV", "methods_and_checks": ["Plane-wave PAW DFT in VASP 6.6.1, at 0 K and with no zero-point energy, in one periodic supercell of the ideal crystal. The learned potential PET-MAD proposed starts, and r²SCAN relaxed them. PBEsol and RPBE are single points on those structures, scaled to each one's own volume, and might themselves prefer others. All three share r²SCAN's corrections for a denser k-mesh and for elastic images. Against five measured pairs of substitutional metals in Cu and Ag, r²SCAN's mean error is 0.03 eV (29%), and it missed our mark on their differences, so close members may be out of order. It binds six measured pairs with interstitial guests in Nb and Ta 8 to 80% too weakly, which met our mark for two interstitials, and missed it for an interstitial with a substitutional guest. Compounds haven't been checked. In three tests in Al and Cu, a larger cell moved r²SCAN's values by 0.001 to 0.08 eV (2 to 60%)."], "members": [{"member": "Al (in place of Si)", "note": "r²SCAN's are 2.17 Å apart. Its own record lists doubts.", "r²SCAN": 0.29, "PBEsol": 0.259, "RPBE": 0.257}, {"member": "As (in place of Si)", "note": "r²SCAN's are 3.09 Å apart. Its own record lists doubts.", "r²SCAN": 0.263, "PBEsol": 0.254, "RPBE": 0.237}, {"member": "C (off-centre in a vacancy of Ni)", "note": "r²SCAN's are 1.56 Å apart. Its own record lists doubts.", "r²SCAN": 1.269, "PBEsol": 1.348, "RPBE": 1.236}, {"member": "Ge (in place of Si)", "note": "r²SCAN's are 3.04 Å apart. Its own record lists doubts.", "r²SCAN": 0.142, "PBEsol": 0.154, "RPBE": 0.15}, {"member": "H (between the sites)", "note": "r²SCAN's are 1.08 Å apart. Its own record lists doubts.", "r²SCAN": 0.934, "PBEsol": 0.869, "RPBE": 0.988}, {"member": "N (off-centre in a vacancy of Ni)", "note": "r²SCAN's are 2.80 Å apart. Its own record lists doubts.", "r²SCAN": 1.277, "PBEsol": 1.165, "RPBE": 1.149}, {"member": "O (off-centre in a vacancy of Ni)", "note": "r²SCAN's are 2.54 Å apart. Its own record lists doubts.", "r²SCAN": 1.51, "PBEsol": 1.263, "RPBE": 1.351}, {"member": "Pt (in place of Ni)", "note": "r²SCAN's are 3.28 Å apart. Its own record lists doubts.", "r²SCAN": 0.303, "PBEsol": 0.254, "RPBE": 0.26}], "agreement": {"margin": 0.02, "all methods": {"on_each_member's_sign": {"agree": 8, "disagree": 0}, "on_each_pair's_order": {"agree": 23, "disagree": 1, "too_close_to_tell": 4}}, "PBEsol against r²SCAN": {"on_each_member's_sign": {"agree": 8, "disagree": 0}, "on_each_pair's_order": {"agree": 23, "disagree": 1, "too_close_to_tell": 4}, "mean_difference": -0.0527, "mean_absolute_difference_as_percent_of_the_mean_size": 10.1, "mean_absolute_difference_in_changes_between_members_as_percent_of_their_mean_size": 17.0}, "RPBE against r²SCAN": {"on_each_member's_sign": {"agree": 8, "disagree": 0}, "on_each_pair's_order": {"agree": 25, "disagree": 0, "too_close_to_tell": 3}, "mean_difference": -0.045, "mean_absolute_difference_as_percent_of_the_mean_size": 8.1, "mean_absolute_difference_in_changes_between_members_as_percent_of_their_mean_size": 12.2}}}, {"quantity": "the binding energy of the closest form calculated (r²SCAN's lowest of any within 0.15 Å of the least distance), positive where the two attract, in eV", "methods_and_checks": ["Plane-wave PAW DFT in VASP 6.6.1, at 0 K and with no zero-point energy, in one periodic supercell of the ideal crystal. The learned potential PET-MAD proposed starts, and r²SCAN relaxed them. PBEsol and RPBE are single points on those structures, scaled to each one's own volume, and might themselves prefer others. All three share r²SCAN's corrections for a denser k-mesh and for elastic images. Against five measured pairs of substitutional metals in Cu and Ag, r²SCAN's mean error is 0.03 eV (29%), and it missed our mark on their differences, so close members may be out of order. It binds six measured pairs with interstitial guests in Nb and Ta 8 to 80% too weakly, which met our mark for two interstitials, and missed it for an interstitial with a substitutional guest. Compounds haven't been checked. In three tests in Al and Cu, a larger cell moved r²SCAN's values by 0.001 to 0.08 eV (2 to 60%)."], "members": [{"member": "Al (in place of Si)", "note": "r²SCAN's are 2.02 Å apart. Its own record lists doubts.", "r²SCAN": 0.242, "PBEsol": 0.239, "RPBE": 0.224}, {"member": "As (in place of Si)", "note": "r²SCAN's are 1.97 Å apart. Its own record lists doubts.", "r²SCAN": -0.053, "PBEsol": -0.056, "RPBE": -0.036}, {"member": "C (off-centre in a vacancy of Ni)", "note": "r²SCAN's are 1.56 Å apart. Its own record lists doubts.", "r²SCAN": 1.269, "PBEsol": 1.348, "RPBE": 1.236}, {"member": "Ge (in place of Si)", "note": "r²SCAN's are 2.01 Å apart. Its own record lists doubts.", "r²SCAN": -0.039, "PBEsol": -0.032, "RPBE": -0.017}, {"member": "H (between the sites)", "note": "r²SCAN's are 1.08 Å apart. Its own record lists doubts.", "r²SCAN": 0.934, "PBEsol": 0.869, "RPBE": 0.988}, {"member": "N (off-centre in a vacancy of Ni)", "note": "r²SCAN's are 2.58 Å apart. Its own record lists doubts.", "r²SCAN": 1.168, "PBEsol": 1.066, "RPBE": 1.094}, {"member": "O (off-centre in a vacancy of Ni)", "note": "r²SCAN's are 2.54 Å apart. Its own record lists doubts.", "r²SCAN": 1.51, "PBEsol": 1.263, "RPBE": 1.351}, {"member": "Pt (in place of Ni)", "note": "r²SCAN's are 3.28 Å apart. Its own record lists doubts.", "r²SCAN": 0.303, "PBEsol": 0.254, "RPBE": 0.26}], "agreement": {"margin": 0.02, "all methods": {"on_each_member's_sign": {"agree": 7, "disagree": 0, "too_close_to_tell": 1}, "on_each_pair's_order": {"agree": 25, "disagree": 1, "too_close_to_tell": 2}}, "PBEsol against r²SCAN": {"on_each_member's_sign": {"agree": 8, "disagree": 0}, "on_each_pair's_order": {"agree": 25, "disagree": 1, "too_close_to_tell": 2}, "mean_difference": -0.0479, "mean_absolute_difference_as_percent_of_the_mean_size": 10.1, "mean_absolute_difference_in_changes_between_members_as_percent_of_their_mean_size": 14.6}, "RPBE against r²SCAN": {"on_each_member's_sign": {"agree": 7, "disagree": 0, "too_close_to_tell": 1}, "on_each_pair's_order": {"agree": 27, "disagree": 0, "too_close_to_tell": 1}, "mean_difference": -0.0292, "mean_absolute_difference_as_percent_of_the_mean_size": 7.6, "mean_absolute_difference_in_changes_between_members_as_percent_of_their_mean_size": 10.4}}}]}